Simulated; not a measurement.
{"formula": "Ba2SrTaO6", "space_group": "P2_1/c", "property": "magnetic ground state among collinear orders", "method": {"name": "r²SCAN", "program": "dft", "known_error": "On oxides and halides that come out as metals without a U in our tests, it told rightly whether a magnet has a net moment or is an antiferromagnet in 25 of 44, and gave moments to 32 of 38 that have no magnetic order. Its competing phases and elements may have used any of our builds. Put on one zero, their energies agreed within 0.13 meV per atom in nine of ten, but about one magnetic run in fifty ended in another state."}, "notes": ["The moments are spins alone, and a site's is that within a sphere whose radius is about 0.4 of its atom's shortest bond.", "A label such as O1 counts that element's sites, in the structure's order.", "The values with spin–orbit coupling rest on a further run, with no atom moved and the spins started along c. All the others leave it out.", "r²SCAN can give a metal moments that are too large, or that the real one lacks, and can choose the wrong order."], "caution": "Some of these results are doubtful; see the notes after them.", "structure": {"cell": {"a": 6.133, "b": 6.183, "c": 10.583, "beta": 125.06}, "sites": [["Ba", "4e", 0.2586, 0.031, 0.7492], ["Sr", "2a", 0, 0, 0], ["Ta", "2d", 0.5, 0, 0.5], ["O", "4e", 0.1999, 0.0236, 0.2777], ["O", "4e", 0.2851, 0.6949, 0.0382], ["O", "4e", 0.355, 0.2462, 0.0459]], "relaxed_in": "r²SCAN", "starting_structure": "a calculated one from the Alexandria database"}, "values": {"magnetic_order": "ferromagnetic", "kind_of_order_is_decided_in_this_method": false, "net_moment_μB_per_formula_unit": 1.0, "magnetisation_T": 0.071, "site_moments_μB": {"O1": 0.18, "O2": 0.11, "O3": 0.2}, "spin_polarisation_at_fermi_level_percent": -100, "whole_band_gap_of_the_insulating_spin_eV": 4.96, "with_spin_orbit": {"sizes_of_spin_moments_μB": {"O": 0.16}, "net_spin_moment_μB_per_formula_unit": 1.0}, "without_it_on_the_same_k_points": {"sizes_of_spin_moments_μB": {"O": 0.16}, "net_spin_moment_μB_per_formula_unit": 1.0}, "list_of_orders": [{"order": "parallel spins", "energy_meV_per_magnetic_atom": 0}, {"order": "spins opposed in all of the O1–O3 pairs at 3.39 Å and all at 3.56 Å", "energy_meV_per_magnetic_atom": 3.0}, {"order": "spins opposed in all of the O1–O3 pairs at 3.39 Å and none at 3.56 Å", "energy_meV_per_magnetic_atom": 3.5}, {"order": "spins opposed in none of the O1–O3 pairs at 3.39 Å and all at 3.56 Å", "energy_meV_per_magnetic_atom": 3.8}]}, "ground_state": {"method": "r²SCAN", "program": "dft", "energy_above_hull_meV_per_atom": 77}, "notes_on_the_results": {"notes": ["By their coarse meshes of k-points, the list's energies can be several meV off.", "The polarisation is averaged over about 0.1 eV, and is negative since it favours the minority spin.", "The magnetic order is undecided, since the lowest states are too close to rank with confidence. One of them has opposed spins and no net moment, and the values are for another.", "This is the lowest state found from 54 collinear starts. The list's distances and energies, per O, are from rougher runs with fewer k-points, on the structure relaxed from parallel spins. With the full k-points, and relaxed only where that promised a gain, the best other state lies 3.0 meV per O higher. The list leaves out the state without moments, which lies at +17.6.", "It is a half-metal, with its gap in the majority spin. The crystal's carriers and moments are those of holes in its anions' p bands. A functional without exact exchange spreads such holes too far, and so can a hybrid on the same symmetric structure. A real crystal would probably trap them, on single anions or in bonds between two, and not be a magnetic metal."]}}